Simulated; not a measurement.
{"formula": "YbOs2P2", "space_group": "I4/mmm", "property": "band gap", "method": {"name": "HSE06, without phonons or spin–orbit coupling, but for the values that name the coupling", "program": "dft", "known_error": "In our tests HSE06 closed several narrow gaps, of up to 0.3 eV, and an optical one of 0.75 eV. A zero can also be false where the real crystal has a lower symmetry."}, "notes": ["The remaining notes are on the crystal's structure and ground state.", "r²SCAN binds trivalent Yb too weakly, by about 0.6 eV for each Yb atom beyond its usual error, and divalent YbCl₂ by 0.4, in our tests against measurement. It also puts Yb's filled 4f levels too high, which narrows the gap of a compound of divalent Yb or closes it."], "caution": "The crystal's structure or ground state is in some doubt; see the notes after the results.", "structure": {"cell": {"a": 4.07, "c": 9.493}, "sites": [["Yb", "2a", 0, 0, 0], ["Os", "4d", 0, 0.5, 0.25], ["P", "4e", 0, 0, 0.3723]], "relaxed_in": "r²SCAN", "starting_structure": "a calculated one from the Open Quantum Materials Database"}, "values": {"band_gap_eV": 0.0, "band_gap_with_spin_orbit_eV": 0.0}, "ground_state": {"method": "r²SCAN", "program": "dft", "energy_above_hull_meV_per_atom": 0, "band_gap_eV": 0.0, "band_gap_with_spin_orbit_eV": 0.0, "magnetic_order": "none"}, "notes_on_the_results": {"notes": ["When HSE06 is made self-consistent with spin–orbit coupling, there is still no gap.", "The remaining notes are on the crystal's structure and ground state.", "Spin–orbit coupling takes the ground state's density of states at the Fermi level from 0.46 to 0.72 per eV per atom. So large a change may come from a sharp peak, and is then unreliable."]}, "run_times": {"this_property": ["HSE06 single point with band energies (5 atoms, 243 k-points, bands at 8 k-points): 93 s on 16 vCPUs (Intel Xeon).", "r²SCAN+SOC single point with band energies (5 atoms, 400 k-points, with a search for the band edges over many further k-points): 7 s on 16 vCPUs (Intel Xeon).", "HSE06+SOC single point with band energies (5 atoms, 243 k-points, bands at 4 k-points): 2.3 min on 16 vCPUs (AMD EPYC).", "Together these used 63 vCPU-minutes."]}}